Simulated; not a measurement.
{"formula": "ThOS", "space_group": "P4/nmm", "property": "relaxed structure and ground state", "method": {"name": "PBEsol", "program": "dft", "in_general": "The crystal is relaxed with density functional theory in a plane-wave PAW code, using PBEsol, a GGA functional, with spin. DFT starts from a learned potential's guess (PET-MAD or PET-OMat) where that lies near the starting structure, and from the starting structure too where the guess goes far. A few collinear magnetic orders are tried wherever a moment survives, and the relaxation keeps the starting symmetry unless such an order lowers it. All this is at 0 K, for perfectly ordered crystals, without zero-point energy, spin–orbit coupling, a Hubbard U or long-range dispersion forces."}, "notes": ["Thorium has no stable isotope, so this crystal is radioactive."], "values": {"volume_Å3_per_atom": 17.29, "density_g_per_cm3": 8.97, "formation_energy_eV_per_atom": -3.112, "band_gap_eV": 0.91, "least_direct_gap_eV": 0.91, "magnetic_order": "none"}, "structure": {"origin_choice": 2, "cell": {"a": 3.936, "c": 6.695}, "sites": [["Th", "2c", 0.25, 0.25, 0.2003], ["O", "2a", 0.75, 0.25, 0], ["S", "2c", 0.25, 0.25, 0.6382]], "relaxed_in": "PBEsol", "starting_structure": "a measured one from the Crystallography Open Database", "before_relaxation": {"space_group": "P4/nmm", "origin_choice": 2, "cell": {"a": 3.958, "c": 6.747}, "sites": [["Th", "2c", 0.25, 0.25, 0.2008], ["O", "2a", 0.75, 0.25, 0], ["S", "2c", 0.25, 0.25, 0.6383]]}}, "measured": ["Measured at 100 K: a = 3.958 Å and c = 6.747 Å (Koscielski et al., Inorganic Chemistry, 2012; COD 4329799). The relaxed volume is 1.9% smaller. In the measured cell, the relaxed fractional coordinates put every atom within 0.01 Å of its measured place."], "notes_on_the_results": {"notes": ["Relaxed ThOS: space group P4/nmm, 6 atoms in the primitive cell, 17.29 Å³ per atom, 8.97 g/cm³", "Neighbours: Th has 4 O at 2.38 Å and 5 S (1 at 2.93 and 4 at 2.99 Å) [1 more S at 3.76 Å]. O has 4 Th at 2.38 Å. S has 5 Th (1 at 2.93 and 4 at 2.99 Å). The shortest Th–Th distance is 3.87 Å.", "Formation energy: −3.112 eV per atom, from fcc Th (space group Fm-3m), O₂ molecules and orthorhombic S₈ (space group Fddd).", "Magnetism: no moments survive from a start with parallel spins.", "Band gap (PBEsol): 0.91 eV, direct, at Γ."]}, "run_times": {"this_calculation": ["PBEsol single point, 3 runs (6 atoms): from 6 s (512 k-points) to 14 s (96 k-points, spin-polarised) on 4 vCPUs, summing to 26 s.", "PBEsol relaxation (6 atoms, 192 k-points, 7 steps): 11 s on 4 vCPUs (AMD EPYC).", "PBEsol single point with band energies, 2 runs (6 atoms, 216 k-points): 4 s (bands at 3 k-points) and 8 s (bands at 126 k-points) on 4 vCPUs (AMD EPYC).", "Together these used 3.3 vCPU-minutes."]}}